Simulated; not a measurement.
{"formula": "Ba4Po3O10", "space_group": "I4/mmm", "property": "relaxed structure and formation energy", "method": {"name": "r²SCAN", "program": "our DFT code", "known_error": "On oxides and halides in our tests, it missed measured formation enthalpies by 0.07 eV per atom and volumes by 1% on average."}, "notes": ["A learned potential took the relaxation's first steps, and DFT finished it. No distortion of lower symmetry was looked for, except any that an order of spins or orbitals brings, so the crystal may be unstable against one.", "The values with spin–orbit coupling rest on a further run, with no atom moved. All the others leave it out. In our tests on six compounds, our DFT code and VASP differed by 0.01 eV per atom on average in the coupling's effect on the formation energy.", "The hull is built from a list of measured and predicted phases of these elements, in the same method. Most of those were relaxed by a learned potential and then loosely by DFT, which in a few left the potential's cell as it was.", "Without spin–orbit coupling, which lowers free atoms of Tl, Pb, Bi and Po, the cohesive energy is too high.", "The density takes Po's mass number as 209.", "A label such as Ba1 counts that element's sites, in the structure's order.", "The formation energy is relative to bcc Ba, simple cubic Po and O₂ molecules.", "Nearly all the compounds of Po from which the hull is built are copies of like elements' compounds, so a missing competing phase is likelier than usual.", "Polonium has no stable isotope, so this crystal is radioactive."], "caution": "Some of these results are doubtful; see the notes after them.", "values": {"formation_energy_eV_per_atom": -2.043, "energy_above_hull_meV_per_atom": 16, "cohesive_energy_eV_per_atom": 4.58, "band_gap_eV": 0.0, "states_at_fermi_level_per_eV_per_atom": 0.002, "unenhanced_sommerfeld_coefficient_mJ_per_K2_per_mol_of_atoms": 0.005, "density_g_per_cm3": 7.3, "volume_Å3_per_atom": 17.87, "magnetic_order": "none", "formation_energy_with_spin_orbit_eV_per_atom": -1.934, "band_gap_with_spin_orbit_eV": 0.0, "states_at_fermi_level_with_spin_orbit_per_eV_per_atom": 0.001, "dimensions_of_bonding": 3, "is_polar": false, "nearest_neighbours_Å": {"Po–O": 2.2, "Ba–O": 2.53}, "neighbours": {"Ba1": "9 O (1 at 2.53, 4 at 2.92 and 4 at 3.14 Å)", "Ba2": "12 O (4 at 3.09, 4 at 3.12 and 4 at 3.18 Å) [BaO₁₂ cuboctahedron]", "Po1 and Po2": "6 O at 2.20 to 2.27 Å [PoO₆ octahedron]", "O1, O2 and O4": "2 Po at 2.21 to 2.27 Å (179 to 180° apart) and 4 Ba at 2.92 to 3.18 Å", "O3": "1 Po at 2.20 Å and 5 Ba (1 at 2.53 and 4 at 3.14 Å)"}, "shortest_distances_of_other_pairs_Å": {"Ba–Po": 3.65}, "lowest_mixture_of_other_formulas": [{"formula": "Ba3Po2O7", "space_group": "Cmcm", "share_of_atoms": 0.706, "formation_energy_eV_per_atom": -2.104, "structure_is_by_analogy": true}, {"formula": "BaPoO3", "space_group": "I4/mcm", "share_of_atoms": 0.294, "formation_energy_eV_per_atom": -1.952, "structure_is_by_analogy": true}], "energy_above_that_mixture_meV_per_atom": 16}, "structure": {"cell": {"a": 4.418, "c": 31.135}, "sites": [["Ba", "4e", 0, 0, 0.2956], ["Ba", "4e", 0, 0, 0.4304], ["Po", "2a", 0, 0, 0], ["Po", "4e", 0, 0, 0.1437], ["O", "4c", 0, 0.5, 0], ["O", "4e", 0, 0, 0.0709], ["O", "4e", 0, 0, 0.2142], ["O", "8g", 0, 0.5, 0.1432]], "relaxed_in": "r²SCAN", "before_relaxation": {"source": "a guess, made by putting other elements into another crystal's structure, with its cell estimated from like compounds, by learned potentials and a fit to DFT's volumes", "space_group": "I4/mmm", "cell": {"a": 4.42, "c": 31.178}, "sites": [["Ba", "4e", 0, 0, 0.2953], ["Ba", "4e", 0, 0, 0.4306], ["Po", "2a", 0, 0, 0], ["Po", "4e", 0, 0, 0.144], ["O", "4c", 0, 0.5, 0], ["O", "4e", 0, 0, 0.0706], ["O", "4e", 0, 0, 0.2138], ["O", "8g", 0, 0.5, 0.1443]]}}, "notes_on_the_results": {"notes": ["The states at the Fermi level are averaged over about 0.1 eV. The mesh of k-points doesn't resolve so few, so they and the Sommerfeld coefficient are only rough.", "Through its 9 O, Ba1 shares faces with 5 Ba and 4 Po, edges with 4 Ba, and corners with 8 Ba and 1 Po. Through its 12 O, Ba2 shares faces with 6 Ba and 8 Po, and corners with 12 Ba. Through its 6 O, Po1 shares faces with 8 Ba, and corners with 6 Po (Po–O–Po 180°). Through its 6 O, Po2 shares faces with 8 Ba, and corners with 1 Ba and 5 Po (Po–O–Po 179 to 180°).", "Another structure of this formula, one built by analogy with a form of Ba₄Pb₃O₁₀, in space group Fmm2, lies 1 meV per atom below the crystal, which counts as a tie, and has nearly the same volume.", "The relaxed crystal is itself among the listed phases, one built by analogy with a form of Ba₄Ce₃O₁₀.", "No moments survive from a start with parallel spins.", "Any gap is under 0.05 eV, as the valence and conduction bands touch or nearly do. They are at most 0.03 eV apart.", "With spin–orbit coupling it has no gap, as the valence and conduction bands touch.", "Its bands, in r²SCAN, touch or overlap only slightly, and that functional can close a real gap."]}, "run_times": {"relaxation_and_ground_state": ["The learned potential PET-MAD, first guess at the structure, which DFT may not use (17 atoms): 11 s on 4 vCPUs (AMD EPYC).", "Our DFT code, r²SCAN single point, 3 runs (17 atoms): from 29 s (25 k-points, spin-polarised) to 58 s (288 k-points) on 4 vCPUs (Intel Xeon), summing to 2.0 min.", "Our DFT code, r²SCAN relaxation (17 atoms, 25 k-points, 8 steps): 67 s on 4 vCPUs (Intel Xeon).", "Our DFT code, r²SCAN single point with band energies, 3 runs (17 atoms, 243 k-points): from 14 s (bands at 11 k-points) to 58 s (bands at 245 k-points) on 16 vCPUs (Intel Xeon), summing to 1.7 min.", "Our DFT code, r²SCAN single point with band energies (17 atoms, 243 k-points, bands at 4 k-points): 41 s on 4 vCPUs (Intel Xeon).", "Our DFT code, r²SCAN single point with density of states (17 atoms, 81 k-points, 648-point k-mesh for the density of states): 24 s on 16 vCPUs (Intel Xeon).", "Our DFT code, r²SCAN+SOC single point with density of states (17 atoms, 81 k-points, 648-point k-mesh for the density of states): 4.2 min on 16 vCPUs (Intel Xeon).", "Our DFT code, r²SCAN+SOC single point with band energies (17 atoms, 81 k-points, bands at 5 k-points): 65 s on 16 vCPUs (Intel Xeon).", "Together these used 2.2 vCPU-hours."]}}